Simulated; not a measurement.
{"formula": "ReB2", "space_group": "P6_3/mmc", "property": "the elastic constants, and the bulk, shear and Young's moduli", "method": {"name": "small strains, starting from the crystal as relaxed in r²SCAN+D4", "program": "our DFT code", "run_in": "r²SCAN+D4", "as_run": ["Our DFT code strained the relaxed crystal, in r²SCAN+D4."], "in_general": "The cell is strained slightly along each independent direction, its atoms are relaxed, and the elastic constants are read from the stresses, in the ground state's own method and magnetic order. The moduli are Hill's means for a dense polycrystal at 0 K. They say how a perfect crystal gives at first, and nothing of when it yields or breaks. Our DFT code, VASP or ABINIT gives the forces and stresses, and our own scripts fit the constants to them. Outside our DFT code they also relax the atoms, and they correct VASP's stress for its cutoff."}, "notes": ["Our DFT code strained the relaxed crystal, in r²SCAN+D4."], "structure": {"cell": {"a": 2.896, "c": 7.447}, "sites": [["Re", "2c", "1/3", "2/3", 0.25], ["B", "4f", "1/3", "2/3", 0.5481]], "relaxed_in": "r²SCAN+D4", "starting_structure": "a measured one from the Crystallography Open Database"}, "values": {"bulk_modulus_in_GPa": 360, "shear_modulus_in_GPa": 296, "Young's_modulus_in_GPa": 697}, "notes_on_the_results": {"notes": ["Elastic constants in GPa (atoms relaxed under strains of about 2%, x along a and y in the plane of a and b): C₁₁ = 684, C₁₂ = 163, C₁₃ = 127, C₃₃ = 1093, C₄₄ = 283.", "A polycrystal, by Hill's mean: bulk modulus 360 GPa, shear modulus 296 GPa, Young's modulus 697 GPa, Poisson's ratio 0.18.", "A scan of these strained cells with the program dftd4 found no sharp step in D4."]}, "run_times": {"this_calculation": ["Our DFT code, r²SCAN+D4 relaxation in a fixed cell for the elastic constants, 5 runs (6 atoms, 4,761 k-points): from 5 s (3 steps) to 44 s (4 steps) on 16 vCPUs, summing to 1.9 min.", "dftd4, D4 dispersion coefficients under strain (6 atoms): 1 s on 4 vCPUs (AMD EPYC).", "Together these used 30 vCPU-minutes."]}}